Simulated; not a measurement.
{"formula": "LiZn(CO3)(OH)", "space_group": "Pmn2_1", "property": "point defect", "of": {"defect": "interstitial Li"}, "method": {"name": "r²SCAN supercell at one k-point, searched from several starting structures in PBEsol, corrected for its size, and set against HSE06's band edges", "program": "VASP 6.6.1, with our DFT code for the band edges and the permittivity, and pydefect 0.10.1 for the correction"}, "notes": ["Charges from +1 to −1 were calculated, in a supercell of 96 atoms whose images lie 10.6 Å apart. There, at one mean-value k-point, away from Γ, VASP relaxed seven defect structures with PBEsol, and then, with r²SCAN, the best at each charge that the defect held. A relaxation stops, often at its first step in the second functional, once it is predicted to gain under 4 meV more in the first or 8 meV in the second, and that gain is counted. One that runs out of steps may have up to 50 meV left. The size correction (after Kumagai and Oba) uses a static permittivity of 4.6 to 7.7 by axis.", "Only its likeliest places were calculated, so a lower one may have been missed. Only the nearest neighbours are listed, so longer bonds may be left out. HSE06 often makes so wide a gap too narrow, by a few tenths of an eV or, in the widest, by over 2 eV, so levels may lie further from one edge or both than is given, and one just inside the true gap may be missed. The edges' error also passes into the formation energies of charged states, and of those with a shallow or localised carrier.", "The remaining notes are on the crystal's structure and ground state.", "The gap in r²SCAN is typically 20 to 30% too narrow, by our tests."], "caution": "Some of these results are doubtful; see the notes after them.", "structure": {"cell": {"a": 3.305, "b": 5.292, "c": 9.531}, "sites": [["Li", "2a", 0, 0.1668, 0], ["Zn", "2a", 0, 0.4295, 0.338], ["H", "2a", 0, 0.6283, 0.029], ["C", "2a", 0, 0.9413, 0.2715], ["O", "2a", 0, 0.1485, 0.1996], ["O", "2a", 0, 0.5258, 0.9436], ["O", "2a", 0, 0.728, 0.2079], ["O", "2a", 0, 0.9549, 0.4061]], "relaxed_in": "r²SCAN", "starting_structure": "a calculated one from the Open Quantum Materials Database"}, "values": {"host_band_gap_eV": 5.92, "stable_charges": [1, 0], "further_charges_may_be_stable": true, "transition_levels": [{"charges": "+1/0", "above_valence_band_eV": null, "below_conduction_band_eV": null}], "formation_energy_with_fermi_level_at_valence_band_top_eV": {"+1": -1.51, "0": null}, "formation_energy_with_fermi_level_in_mid_gap_eV": 1.46, "growth_for_these_energies": {"favours_the_defect": "most", "chemical_potentials_from_elements_at_0_K_eV": {"Li": -2.86}, "in_equilibrium_with": ["H₂ gas at 1000 K and 1 bar", "solid Li₂CO₃ from the Materials Project", "solid ZnO from the Materials Project"]}, "opposite_growth": {"chemical_potentials_from_elements_at_0_K_eV": {"Li": -3.28}, "in_equilibrium_with": ["O₂ gas at 1000 K and 1 bar", "solid ZnCO₃ from the Materials Project", "solid H₂O from the Materials Project"], "adds_to_formation_energy_eV": 0.42}, "unpaired_electrons": {"+1": 0, "0": 1}}, "ground_state": {"method": "r²SCAN", "program": "our DFT code", "energy_above_hull_meV_per_atom": 0, "magnetic_order": "none"}, "notes_on_the_results": {"notes": ["Aligned by the mean electrostatic potential, HSE06's valence-band top lies 0.94 eV below r²SCAN's, and its conduction-band bottom 0.46 eV above r²SCAN's, whose gap is 4.52 eV with the supercell's settings. Unless it is said below, a deep level stays put while those edges move, so its depth changes by that edge's shift.", "It isn't known whether the defect can turn negative.", "At a charge of +1, it has 5 O at 2.00 to 2.28 Å, 2 Li at 2.31 Å and 2 H at 2.40 Å. At a charge of 0 the defect has the localised electron. 40% of its orbital is on one C, with 51% in all on three O nearby. The C's 3 bonds to O, of 1.28 to 1.32 Å, lengthen by 0.08 Å. The C moves 0.34 Å out of the plane of those three.", "From its element at 0 K, whatever else that would form, it costs 2.86 eV less.", "The following capture's numbers are only for information, and aren't settled, since the energy of one of its two charges isn't. At a charge of 0 the defect can capture a hole from the valence-band top, which frees 4.39 eV. The atoms then move, by 2.6 amu^½ Å in mass-weighted distance, and give 2.49 eV to phonons, so the emission peaks at 1.90 eV. Of that relaxation, 0.41 eV is the correction for the cell's size, mostly for the ions' polarisation beyond it. The motion and its forces are only those within the cell. By the forces that set off that motion, the phonons' mean energy is 106 meV, and so the Huang–Rhys factor is 23. That makes the band 1.21 eV wide at half its height in the cold, and 1.23 eV at 300 K. The two states' parabolas cross 0.36 eV up, which is the classical barrier to capture without light. Any error in HSE06's gap passes into these energies.", "At a charge of 0 the electron is loosely trapped. In our tests such ones came out up to 1.1 eV deeper than in HSE06, so that charge's energy and levels aren't settled.", "These numbers aren't settled, and are only for information. With the Fermi level at the valence-band top, the formation energy came out at 2.88 eV at a charge of 0. A localised carrier's energy is from an orbital of the distorted cell without it, and moves with its band edge from r²SCAN to HSE06. Counted from the valence-band top, the runs put the level (+1/0) at 4.39 eV.", "H₂ and O₂ are taken as no richer than at 1000 K and 1 bar, and all else is at 0 K. With the Fermi level less than 1.51 eV above the valence-band top its energy is below zero, so it would form until it had pushed the Fermi level back."], "on_the_method": {"known_error": "This sort of defect wasn't checked systematically, but donors' levels deeper than 0.1 eV were 0.4 eV from measured ones on average, and anion vacancies' 0.6 eV; formation energies were 0.5 eV off for Schottky and Frenkel pairs, nearly all in halides, and a like calculation of neutral oxygen vacancies was 0.8 eV off."}}, "run_times": {"this_property": ["Our DFT code, r²SCAN single point (16 atoms, 60 k-points): 9 s on 4 vCPUs (Intel Xeon).", "Our DFT code, HSE06 single point with band energies (16 atoms, 30 k-points, bands at 3 k-points): 36 s on 16 vCPUs (AMD EPYC).", "Our DFT code, r²SCAN single point with band energies (16 atoms, 150 k-points, bands at 4 k-points): 14 s on 4 vCPUs (Intel Xeon).", "Our DFT code, r²SCAN DFPT Γ-point phonons, permittivity and Born charges with their ground state (16 atoms, 60 k-points, further k-points of its own for the field's response): 35 s on 16 vCPUs (AMD EPYC).", "pydefect, finite-size charge corrections, 12 runs: 2 to 3 s each on 4 vCPUs, summing to 32 s.", "Its runs, timed or not, include those on the perfect crystal, and any on an element, but not those behind its hull of competing phases."]}}